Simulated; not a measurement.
{"material": "amorphous HfO₂", "defect": "Eu in place of Hf", "method": "These results are calculated by density functional theory, in the hybrid HSE06 unless a key names another functional. The film is modelled by 6 periodic cells, with no surface, which were chosen from 12 for a low energy and a wide gap. First the learned potential PET-MAD-S 1.6 quenched them from the melt at about 70 K/ps, with springs to keep hot anions from pairing. r²SCAN then aged each by keeping whichever of over 100 local disturbances lowered it, and r²SCAN+rVV10 relaxed it to zero stress. Plain r²SCAN then relaxed its atoms once more. Each site is a random Hf atom of a cell. The film only relaxes about the defect, and isn't melted or annealed with it, so an impurity that was there during growth may be bonded otherwise. Our plane-wave PAW DFT code relaxed each charge at fixed volume and spin, first in r²SCAN (500 eV) from distorted starts and from the neighbouring charges' structures, and then in HSE06 (450 eV) from the best of those, at Γ. Spin–orbit coupling and zero-point motion are left out. Charged cells have Kumagai and Oba's correction, and vertical levels that of Gake et al., both in our own code, with the film's dielectric constants from perturbation theory in r²SCAN, at Γ in one to three of its cells.", "known_error": "In our tests, mostly on vacancies, H and main-group guests in oxides and nitrides, a site's thermodynamic level in HSE06 moved by 0.05 eV in VASP at the same structures (root mean square), by 0.2 in a cell four times as large, and by 0.2 with 60% more starts, which moved a mean of six sites by 0.1. Most hardly moved, and a few by 1 eV or more. Those starts moved HSE06's vertical levels by 0.4 eV, and formation energies in both HSE06 and r²SCAN by 0.2, apart from two sites in Si₃N₄. Where we compared them, HSE06's gaps of such cells lay from about 1.5 eV under measured ones (SiO₂ and AlN) to about 1 over (Nb₂O₅), so whether a level near an edge is in a real film's gap isn't settled.", "check_against_measurements": "In HSE06, eleven vertical levels in amorphous oxides were 0.9 eV from measured absorption, photoemission and detrapping energies (root mean square), which misses our bar of 0.6, though an absorption also has the attraction that these leave out. The error in a change was 1.2 eV, against 2.1 for predicting none. HSE06's thermodynamic levels in two silicate glasses failed against redox potentials in melts: under 80% of pairs were in order, and changes were worse than predicting none. A melt compensates each charge and these cells don't, and the errors follow the defect's charge, by about 1 eV for each unit.", "warnings": ["Where a relaxed state has an unpaired hole on the film's anions, its spin was only tried parallel to the 4f shell's."], "definitions": "A level is the Fermi level at which two relaxed charges are equal in energy, whatever barrier lies between them. A vertical level keeps the atoms of its first charge, and has no attraction between electron and hole. Each method's edges are its own highest filled and lowest empty levels of the same cell with nothing added. They can be tail states, and they and the film's own traps can lie on the miscoordinated atoms that a fast quench leaves. U is the level at which a charge gains an electron less that at which it loses one. It is given only at sites where every carrier is on or beside the defect, and the spin on the Eu changes in both steps with no bond between anions made or broken, so its mean needn't be the difference of the mean levels. A carrier counts as spread if under about half of it lies in a sphere of 15 atoms' volume. So small a cell can't hold a shallow, hydrogen-like state. A state with no unpaired electron is spin-restricted. Each method has its own state of each charge, which is the lowest that it found, except that one with a spread carrier has to be 0.7 eV lower to count, and one with a carrier trapped elsewhere 0.5 eV. Charges that weren't tried can be lower, as the film itself can trap further carriers. A bond is any contact within 0.45 Å of the covalent radii's sum that no third atom bridges at over 80°. Formation energies have the Fermi level at the method's own valence edge, and exchange atoms with distorted bcc Eu and hcp Hf. They leave out what the glass itself gained, where undoing the defect shows a gain. If the Eu held all the change, its formal valence would be the charge plus 4. An atom's spin or share is that in its Voronoi cell.", "charges_tried": ["0", "−1", "−2"], "site": "6 of 6", "place_angstrom": [6.71, 10.39, 2.45], "bonds_of_the_Hf_that_was_there_in_r2scan": "O at 2.09, O at 2.09, O at 2.10, O at 2.12, O at 2.22, O at 2.24, O at 2.26 Å", "the_host_cells_atoms_by_number_of_bonds_in_r2scan": {"Hf": {"5": 1, "6": 12, "7": 19, "8": 4}, "O": {"2": 3, "3": 42, "4": 25, "5": 2}}, "structure_before_relaxing_made_from_the_r2scan_host": {"lattice_angstrom": [[11.318, 0.218, -0.187], [0.216, 10.967, -0.018], [-0.187, -0.018, 10.689]], "positions_angstrom": {"Hf1": [10.1, 7.27, 6.88], "Hf2": [10.08, 7.34, -0.16], "Hf3": [4.22, 4.71, 1.27], "Hf4": [3.18, 8.56, 7.41], "Hf5": [4.3, 5.72, 5.97], "Hf6": [0.74, 1.91, 9.26], "Hf7": [3.31, 7.65, 10.53], "Hf8": [9.92, 6.94, 3.65], "Hf9": [4.31, 1.42, 3.61], "Hf10": [8.03, 4.73, 6.18], "Hf11": [7.99, 10.23, 10.1], "Hf12": [1.18, 5.61, 9.34], "Hf13": [7.8, 1.91, 4.42], "Hf14": [5.63, 3.45, 8.88], "Hf15": [8.94, 9.8, 5.06], "Hf16": [10.22, 3.78, 3.94], "Hf17": [-0.33, 9.79, 8.67], "Hf18": [8.78, 4.35, 9.51], "Hf19": [6.57, 7.14, 8.35], "Hf20": [2.04, 3.28, 3.38], "Hf21": [1.45, 6.5, 2.17], "Hf22": [1.15, 5.49, 5.66], "Hf23": [7.9, 4.55, 2.11], "Hf24": [3.75, 8.6, 3.21], "Hf25": [6.62, 7.55, 4.53], "Hf26": [10.22, 2.08, 1.03], "Hf27": [1.9, 0.21, 1.03], "Hf28": [3.78, 1.9, 6.77], "Hf29": [4.54, -0.04, 9.56], "Hf30": [0.54, 1.5, 5.99], "Hf31": [6.94, 7.34, 1.05], "Hf32": [6.18, 10.42, 6.59], "Hf33": [1.08, 9.06, 5.13], "Hf34": [10.05, 9.96, 1.89], "Hf35": [8.76, 1.84, 7.6], "O36": [9.69, 5.17, 2.56], "O37": [3.11, 9.21, 5.15], "O38": [9.78, 5.43, 5.28], "O39": [1.72, 8.12, 3.36], "O40": [7.88, 0.41, 6.14], "O41": [3.01, 9.28, 1.21], "O42": [3.91, 9.16, 9.28], "O43": [-0.02, 0.03, 1.91], "O44": [1.46, 3.71, 9.03], "O45": [4.67, 6.93, 7.61], "O46": [5.22, 1.12, 5.49], "O47": [6.82, 5.11, 8.75], "O48": [8.09, 9.11, 1.48], "O49": [5.84, 8.35, 2.53], "O50": [0.67, 3.43, 5.29], "O51": [7.43, 2.56, 8.99], "O52": [6.85, 9.63, 4.55], "O53": [2.89, 4.73, 4.82], "O54": [10.83, 1.2, 7.48], "O55": [6.56, 8.44, 6.69], "O56": [8.64, 3.49, 0.59], "O57": [6.64, 10.46, 8.54], "O58": [4.18, 3.32, 2.84], "O59": [8.41, 6.46, 7.53], "O60": [6.31, 1.42, 3.07], "O61": [10.65, 7.96, 8.67], "O62": [4.65, 7.15, 4.48], "O63": [10.56, 7.67, 1.81], "O64": [8.84, 0.55, 0.82], "O65": [4.28, 10.51, 7.26], "O66": [7.81, 4.04, 4.18], "O67": [8.43, 6.07, 0.42], "O68": [6.09, 5.48, 1.71], "O69": [6.28, 10.68, 0.41], "O70": [13.85, 1.58, 2.38], "O71": [8.97, 2.56, 2.78], "O72": [8.68, 7.77, 5.19], "O73": [9.27, 3.87, 7.57], "O74": [4.69, 10.48, 3.01], "O75": [0.48, 5.53, 3.71], "O76": [0.31, 5.68, 7.47], "O77": [3.1, 5.57, 10.33], "O78": [8.67, 10.98, 3.39], "O79": [-0.68, 5.29, -0.74], "O80": [1.95, 1.55, 7.47], "O81": [4.43, 3.86, 7.11], "O82": [10.03, 2.55, 9.59], "O83": [2.17, 4.61, 1.87], "O84": [4.95, 3.51, 10.67], "O85": [4.87, 1.65, 8.45], "O86": [10.4, 9.15, 3.78], "O87": [9.76, 2.22, 5.3], "O88": [2.78, 1.97, 4.98], "O89": [3.51, 6.84, 1.9], "O90": [2.57, 6.8, 6.28], "O91": [0.65, 10.94, 4.84], "O92": [10.21, 9.42, -0.15], "O93": [1.0, 6.91, 0.3], "O94": [5.38, 7.29, 10.3], "O95": [8.98, 0.03, 8.69], "O96": [7.32, 2.83, 6.29], "O97": [11.37, 7.46, 5.24], "O98": [12.01, 2.19, 11.05], "O99": [2.2, 7.41, 8.86], "O100": [10.13, 9.39, 6.61], "O101": [0.15, 2.76, 2.81], "O102": [7.8, 8.15, 9.74], "O103": [3.03, 0.9, 10.38], "O104": [7.86, 6.76, 3.06], "O105": [1.33, 9.34, 7.2], "O106": [0.72, -0.22, 9.83], "O107": [6.39, 5.84, 5.77], "Eu108": [6.71, 10.39, 2.45]}}, "gap_in_hse06_ev": 5.61, "gap_in_r2scan_ev": 4.49, "levels": [{"charges": "0/−1", "above_valence_edge_in_hse06_ev": 0.98, "below_conduction_edge_in_hse06_ev": 4.63, "above_valence_edge_in_r2scan_ev": 0.3, "notes_on_hse06": ["Here a carrier lies mainly on the film's atoms beyond the defect's first neighbours at charge 0, in a trap that the film has anyway or that the defect made."]}, {"charges": "−1/−2", "above_valence_edge_in_hse06_ev": 3.91, "below_conduction_edge_in_hse06_ev": 1.7, "above_valence_edge_in_r2scan_ev": 2.81}], "vertical_levels": [{"from_charge": "−1", "to_charge": "−2", "above_valence_edge_in_hse06_ev": 4.88, "below_conduction_edge_in_hse06_ev": 0.73}, {"from_charge": "−2", "to_charge": "−1", "above_valence_edge_in_hse06_ev": 2.86, "below_conduction_edge_in_hse06_ev": 2.75}], "states_in_hse06": [{"charge": "0", "unpaired_electrons": 7, "carriers": "some trapped elsewhere in the film", "lowest_of_the_charges_tried_at_fermi_levels": "below 0.98 eV", "formation_energy_in_r2scan_ev": 3.94, "bonds_of_the_added_Eu": "O at 2.27, O at 2.27, O at 2.30, O at 2.31, O at 2.38, O at 2.42, O at 2.42, O at 2.97 Å", "atoms_with_most_spin": [{"atom": "Eu108", "spin": 6.0}, {"atom": "O103", "spin": 0.73, "from_the_added_atom_angstrom": 4.8, "bonds": "Hf at 2.16, Hf at 2.18, Hf at 2.39 Å"}, {"atom": "O106", "spin": 0.25, "from_the_added_atom_angstrom": 6.3, "bonds": "Hf at 2.02, Hf at 2.16, Hf at 2.25 Å"}], "other_minima": [{"uncorrected_energy_over_this_in_hse06_ev": 0.1, "unpaired_electrons": 7}, {"uncorrected_energy_over_this_in_hse06_ev": 0.34, "unpaired_electrons": 7}], "unpaired_electrons_tried_in_either_method": [7], "starts": {"HSE06": 3, "r²SCAN": 9}, "largest_force_ev_per_angstrom": 0.018, "relaxed_positions_of_atoms_that_moved_over_0.15_angstrom": {"Hf5": [4.34, 5.79, 6.1], "Hf28": [3.63, 2.46, 6.64], "Hf29": [4.52, -0.05, 9.27], "O42": [3.7, 9.24, 9.36], "O46": [4.98, 1.27, 5.64], "O47": [6.82, 5.1, 8.9], "O48": [8.13, 9.02, 1.31], "O53": [2.97, 4.35, 5.45], "O57": [6.65, 10.65, 8.39], "O58": [4.06, 3.44, 3.02], "O60": [6.23, 1.6, 3.24], "O65": [4.36, 10.24, 7.27], "O69": [6.22, 10.73, 0.12], "O70": [13.9, 1.69, 2.22], "O74": [4.54, 10.5, 3.18], "O75": [0.66, 5.41, 3.77], "O80": [1.95, 1.72, 7.41], "O81": [4.65, 4.12, 7.35], "O84": [4.88, 3.38, 10.8], "O85": [4.59, 1.78, 8.35], "O88": [2.58, 1.84, 4.9], "O102": [7.86, 8.22, 9.54], "O103": [2.73, 0.88, 10.09], "Eu108": [6.67, 10.5, 2.33]}}, {"charge": "−1", "unpaired_electrons": 6, "carriers": "on or beside the defect", "lowest_of_the_charges_tried_at_fermi_levels": "above 0.98 eV and below 3.91 eV", "formation_energy_in_r2scan_ev": 4.24, "correction_included_in_hse06_ev": 0.1, "bonds_of_the_added_Eu": "O at 2.22, O at 2.28, O at 2.30, O at 2.32, O at 2.39, O at 2.39, O at 2.41, O at 2.93 Å", "atoms_with_most_spin": [{"atom": "Eu108", "spin": 6.0}], "unpaired_electrons_tried_in_either_method": [6], "starts": {"HSE06": 2, "r²SCAN": 11}, "largest_force_ev_per_angstrom": 0.045, "relaxed_positions_of_atoms_that_moved_over_0.15_angstrom": {"O48": [8.2, 8.97, 1.36], "O60": [6.28, 1.64, 3.17], "O69": [6.33, 10.64, 0.19], "O74": [4.57, 10.5, 3.1], "O78": [8.8, 11.05, 3.45], "O102": [7.88, 8.15, 9.6]}}, {"charge": "−2", "unpaired_electrons": 7, "carriers": "on or beside the defect", "lowest_of_the_charges_tried_at_fermi_levels": "above 3.91 eV", "formation_energy_in_r2scan_ev": 7.05, "correction_included_in_hse06_ev": 0.41, "bonds_of_the_added_Eu": "O at 2.28, O at 2.39, O at 2.43, O at 2.48, O at 2.48, O at 2.50, O at 2.50, O at 2.89 Å", "atoms_with_most_spin": [{"atom": "Eu108", "spin": 6.85}], "unpaired_electrons_tried_in_either_method": [7], "starts": {"HSE06": 1, "r²SCAN": 9}, "largest_force_ev_per_angstrom": 0.016, "relaxed_positions_of_atoms_that_moved_over_0.15_angstrom": {"O48": [8.28, 8.87, 1.27], "O49": [5.8, 8.24, 2.63], "O57": [6.72, 10.55, 8.38], "O60": [6.28, 1.77, 3.21], "O69": [6.33, 10.54, 0.09], "O74": [4.49, 10.49, 3.18], "O78": [8.89, 11.1, 3.49], "O93": [1.13, 6.99, 0.29], "O102": [7.92, 8.19, 9.49], "O103": [3.17, 0.82, 10.47], "Eu108": [6.77, 10.53, 2.34]}}]}